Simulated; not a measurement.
{"step": "AlCpCl* → Al(Cp)* + Cl*", "abbreviations": {"Cp": "cyclopentadienyl, C5H5"}, "face": "NiAl(100)", "about": "Part of a network of reactions for the thermal atomic layer deposition of NiAl on itself. The slab was cut from the crystal at rev-vdW-DF2's lattice (a = 2.881 Å), and is 8.6 Å thick, with its lowest 57% of atoms held and Al outermost. In rev-vdW-DF2 its surface energy is 26% above that of the lowest face that was tried, (110), at chemical potentials midway between those of the film's equilibria with its two neighbouring solids. In rev-vdW-DF2's tests of this slab with Cl, CO and an adatom, a finer k-mesh than the energies' moved an energy of adsorption by up to 0.02 eV (1.4%), a wider cell (where the site was the same) by 0.007 eV (0.4%), and more held layers by 0.03 eV (1.9%), where the percentages are of those energies' mean size.", "method": "Plane-wave PAW DFT in our DFT code. rev-vdW-DF2 made the structures and vibrations, from starts that learned potentials proposed, and r²SCAN+rVV10, optB88-vdW and RPBE are single points on those structures. optB88-vdW is close kin to rev-vdW-DF2, so their agreement shows little, and RPBE has no dispersion, so it binds large fragments too weakly. A star marks what is adsorbed. Each fragment is alone in its cell on a clean face, where a film that grows is crowded and rough. Energies are electronic, with no zero-point energy unless they say so. The slab is Al48Ni36, with its lowest 48 atoms held, in a cell of 1.00 nm² by 25 Å, with a dipole correction. Its k-mesh is 2×2 shifted for structures and 3×3 shifted for energies, which are extrapolated from a Gaussian smearing of 0.2 eV. Each energy had a search for lower electronic states. rev-vdW-DF2's also tested for a magnet, and the other methods have spin only where it found one. Wavenumbers are with the slab held still, so by the reduced mass the stretch of a bond to one of its atoms is too low, by up to about half where that atom is much the lighter. Reactants and products are each at their lowest found, and apart, from runs that aren't among those timed here. Atoms count as bonded within 1.22 times the sum of their covalent radii plus 0.1 Å, and hollows of different stacking aren't told apart.", "search": "The learned potential PET-MAD began 18 scans and 40 guesses with the bonds half made, and refined the lowest, which it also tried at 24 other places. Another learned potential climbed from 32 copies of the lowest tops. DFT tried 2 of the lowest paths, and a lower one may exist. Moves between sites and conformers are taken to be faster than the step. One calculator jumped between all these structures, which is the likely cause of any warning on its trajectory's energy.", "known_errors": ["Against 15 barriers of small molecules on Ru, Rh, Ir and NiAl, derived from measurements (three are those of functionals that match molecular beams, one of them RPBE), the mean absolute error was 0.41 eV (46% of the mean size) in rev-vdW-DF2, 0.50 (55%) in r²SCAN+rVV10, 0.35 (39%) in optB88-vdW and 0.16 (18%) in RPBE. On average rev-vdW-DF2 put the 7 from the gas 0.56 eV (77%) too low, the 5 splittings on the surface 0.29 eV (31%) too low and the 3 recombinations 0.28 eV (22%) too high. In rev-vdW-DF2, 29 differences between them of over 0.2 eV (0.87 on average) were 58% off, and 86% had the right sign. So rev-vdW-DF2 missed our pass mark (0.2 eV and 25%, with differences under 50% off and 85% right in sign). RPBE met it. Trends between faces are barely tested. No measured case had a halogen, a precursor or a large ligand, or was on Mo or a silicide.", "In all 26 whole reactions that were checked against tabulated enthalpies (of metal halides, carbonyls and RuO₄), all four methods put the way from the gaseous precursor to the film too far uphill, by a mean 1.6 to 1.9 eV a molecule (47% to 57% of the mean size). Their spread doesn't show this error, and how it's shared among the steps is unknown.", "A random 162 steps were searched again on PET-MAD alone, about three times as hard and from another seed. In rev-vdW-DF2 its top was over 0.1 eV lower (about 14% of a typical barrier) in 24, and that much higher in 11. Only 10 of the lower ones were converged saddles that lead to the products, and those were at most 0.5 eV lower.", "As a test of the program alone, VASP made r²SCAN+rVV10 single points on the same structures for 1099 steps of smaller fragments without spin. Its barriers differed from our DFT code's by a mean 0.004 eV (0.6% of their mean size), and by at most 0.03."], "outcome": "The top is a saddle that was converged on DFT's forces, with a negative curvature along its mode. DFT relaxations from its two sides gave the structures before and after it. Those could stop at 0.05 eV/Å, so either may be a shelf and no true minimum.", "top_above_the_reactants_eV": {"rev-vdW-DF2": 0.41, "r²SCAN+rVV10": 0.42, "optB88-vdW": 0.44, "RPBE": 0.41, "range": "0.03 eV, 7% of their mean size (0.03 eV without RPBE)"}, "reaction_energy_eV": {"rev-vdW-DF2": -0.12, "r²SCAN+rVV10": -0.11, "optB88-vdW": -0.11, "RPBE": -0.17, "range": "0.06 eV, 47% of their mean size (0.01 eV without RPBE)", "signs": "agree"}, "rates": {"about": "By transition-state theory, at kT/h over the highest in free energy of the top and the two sides, with no tunnelling, diffusion or count of equivalent paths. Where two fragments meet, a constant is per site, and is to be multiplied by both coverages. The adsorbate's atoms vibrate harmonically on a rigid slab, with imaginary modes and those under 50 cm⁻¹ raised to that, which understates the entropy of what is loosely bound.", "°C": [200, 300, 400], "forward": {"rev-vdW-DF2_zero_point_change_to_the_top_eV": -0.02, "rev-vdW-DF2_prefactor_over_the_top_at_300_°C_per_s": "5.7e+12", "log10_rate_constant_per_s": {"rev-vdW-DF2": [8.6, 9.3, 9.9], "r²SCAN+rVV10": [8.5, 9.3, 9.8], "optB88-vdW": [8.2, 9.0, 9.6], "RPBE": [8.6, 9.3, 9.9], "range": [0.4, 0.3, 0.3], "range_without_RPBE": [0.4, 0.3, 0.3]}}, "backward": {"rev-vdW-DF2_zero_point_change_to_the_top_eV": -0.01, "rev-vdW-DF2_prefactor_over_the_top_at_300_°C_per_s": "4.1e+12", "log10_rate_constant_per_s": {"rev-vdW-DF2": [7.0, 8.0, 8.7], "r²SCAN+rVV10": [7.1, 8.0, 8.7], "optB88-vdW": [6.8, 7.8, 8.5], "RPBE": [6.5, 7.6, 8.3], "range": [0.6, 0.4, 0.4], "range_without_RPBE": [0.3, 0.2, 0.2]}}}, "in_rev-vdW-DF2": {"apart": {"AlCpCl*": "Al to 3 Al; C to 1 Al (×4); Cl to 1 Al", "Al(Cp)*": "Al to 4 Al; C to 1 Al (×4)", "Cl*": "Cl to 2 Al"}, "along_the_path": {"before": {"eV_against_the_top_on_the_structures_mesh": -0.42, "parting_Al1–Cl12_Å": 2.34, "bonded": "Al to 3 Al; C to 1 Al (×4); Cl to 1 Al"}, "top": {"eV_against_the_top_on_the_structures_mesh": 0.0, "parting_Al1–Cl12_Å": 3.1, "bonded": "Al to 4 Al; C to 1 Al (×4); Cl to 2 Al"}, "after": {"eV_against_the_top_on_the_structures_mesh": -0.41, "parting_Al1–Cl12_Å": 4.3, "bonded": "Al to 4 Al; C to 1 Al (×4); Cl to 1 Al"}}, "at_the_top": {"bonds_to_the_slab_Å": {"Al1–Al(s)": [2.51, 2.81, 2.98, 3.15], "C2–Al(s)": [2.1], "C4–Al(s)": [2.04], "C6–Al(s)": [2.04], "C8–Al(s)": [2.04], "Cl12–Al(s)": [2.38, 2.64]}, "own_bonds_Å": {"Al1–C2": 2.46, "C2–C4": 1.57, "C4–C6": 1.57, "C6–C8": 1.56, "Al1–C10": 1.97, "C2–C10": 1.54, "C8–C10": 1.53}, "bader_charge_e": -3.33, "bader_charges_e": {"Al1": 0.69, "C2": -0.69, "C4": -0.61, "C6": -0.61, "C8": -0.59, "C10": -0.62, "Cl12": -0.86}, "work_function_eV": {"clean": 4.22, "with_it": 4.15}, "largest_move_of_a_slab_atom_Å": 0.18, "wavenumbers_cm-1": "78i 96 113 129 173 189 214 221 269 366 414 485 537 639 661 693 786 831 861 884 917 939 961 981 999 1019 1122 1133 1178 1193 1213 2895 2915 2921 2949 2954", "structure_Å": "Al1 0.00 0.00 1.89; C2 1.54 -1.91 2.04; H3 0.92 -2.62 2.60; C4 3.01 -2.44 1.84; H5 3.25 -3.12 2.68; C6 3.92 -1.17 1.88; H7 4.60 -1.22 2.75; C8 2.93 0.03 2.01; H9 3.37 0.89 2.54; C10 1.70 -0.54 2.72; H11 1.79 -0.60 3.82; Cl12 -0.90 2.96 2.03; Al(s) 0.07 2.28 -0.03; Al(s) -1.68 -0.25 0.04; Al(s) 0.94 -1.89 0.03; Al(s) 2.52 0.60 0.09; Al(s) 3.31 -3.39 0.05; Al(s) 4.88 -1.01 0.09; Al(s) -2.29 3.78 -0.05"}}, "doubts": ["Some of these results are doubtful; see the notes after them."], "notes_on_the_results": {"doubts": ["AlCpCl* has a ring that lies on the slab, and holds its Al by only one carbon, so it's well on the way to splitting.", "Al(Cp)* has a ring that lies on the slab, and holds its Al by only one carbon, so it's well on the way to splitting."]}, "run_times": ["a search for a fragment's poses with the learned potential PET-MAD (96 atoms): 774 s on 16 vCPUs (AMD EPYC).", "a search for a step's saddles with the learned potential PET-MAD (96 atoms): 591 s on 16 vCPUs (AMD EPYC).", "rev-vdW-DF2 search for a saddle and its ends in our DFT code, with the learned potential PET-MAD choosing the steps, 2 runs (96 atoms): 289 to 356 s each on 16 vCPUs (AMD EPYC).", "rev-vdW-DF2 relaxation of a slab in our DFT code (84 atoms): 53 s on 16 vCPUs (Intel Xeon).", "rev-vdW-DF2 single point on a slab in our DFT code, with a search for lower electronic states, 3 runs (84 to 96 atoms): 25 to 516 s each on 16 vCPUs (AMD EPYC, Intel Xeon).", "r²SCAN+rVV10 single point on a slab in our DFT code, with a search for lower electronic states, 2 runs (84 to 96 atoms): 111 to 214 s each on 16 vCPUs (AMD EPYC, Intel Xeon).", "optB88-vdW single point on a slab in our DFT code, with a search for lower electronic states, 2 runs (84 to 96 atoms): 35 to 37 s each on 16 vCPUs (AMD EPYC).", "RPBE single point on a slab in our DFT code, with a search for lower electronic states, 2 runs (84 to 96 atoms): 41 to 58 s each on 16 vCPUs (Intel Xeon).", "searches for saddles and their ends with a learned potential, and not DFT (96 atoms): 25 s on one shared H100.", "rev-vdW-DF2 force constants of an adsorbate by finite differences in our DFT code, 2 runs (96 atoms): 346 to 548 s each on 16 vCPUs (AMD EPYC, Intel Xeon)."]}